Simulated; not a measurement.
{"series": "Responses to fields and strains: ZrO2 with 2 Si on cation sites, in a cell of 32 formula units, as a (111) film", "what_changes": "the strain", "about": "These values are gathered from the members' own records, and the series may have further members that aren't given here. A pair of members is compared in the methods that have both. The methods disagree on it if two put it in opposite orders, each by more than any stated margin, and it's otherwise too close to tell if one is within that margin. Signs are counted likewise. A percentage is null where the mean size is within the margin. Agreement between methods doesn't show that they're right.", "quantities": [{"quantity": "the polar phase's static permittivity normal to the film", "methods_and_checks": ["DFT, for one domain at 0 K, from structures that the learned potential PET-MAD proposed. Each functional has its own relaxations. Against measurements, the static permittivity of stress-free cells in r²SCAN+rVV10 had errors of −31 to +145% (8 values) in HfO2 and its alloys and −11 to +27% (6 values) in ZrO2 and its alloys."], "agreement": {"margin": 0.3, "all methods": {"on_each_pair's_order": {"agree": 5, "disagree": 0}}, "r²SCAN against r²SCAN+rVV10": {"on_each_pair's_order": {"agree": 3, "disagree": 0}, "mean_difference": 0.5, "mean_absolute_difference_as_percent_of_the_mean_size": 1.7}, "PBEsol against r²SCAN+rVV10": {"on_each_pair's_order": {"agree": 3, "disagree": 0}, "mean_difference": 1.5, "mean_absolute_difference_as_percent_of_the_mean_size": 5.4}, "LDA against r²SCAN+rVV10": {"on_each_pair's_order": {"agree": 3, "disagree": 0}, "mean_difference": 0.233, "mean_absolute_difference_as_percent_of_the_mean_size": 1.3}}}, {"quantity": "the polar phase's e33, in C/m²", "methods_and_checks": ["DFT, for one domain at 0 K, from structures that the learned potential PET-MAD proposed. Each functional has its own relaxations. Signs are for an axis along the polarisation, as counted from the fluorite structure. This quantity wasn't checked against measurements in HfO2 or ZrO2."], "agreement": {"margin": 0.015, "all methods": {"on_each_pair's_order": {"agree": 4, "disagree": 1}}, "r²SCAN against r²SCAN+rVV10": {"on_each_pair's_order": {"agree": 3, "disagree": 0}, "mean_difference": 0.257, "mean_absolute_difference_as_percent_of_the_mean_size": 12.9}, "PBEsol against r²SCAN+rVV10": {"on_each_pair's_order": {"agree": 3, "disagree": 0}, "mean_difference": 0.0567, "mean_absolute_difference_as_percent_of_the_mean_size": 3.9}, "LDA against r²SCAN+rVV10": {"on_each_pair's_order": {"agree": 2, "disagree": 1}, "mean_difference": -0.367, "mean_absolute_difference_as_percent_of_the_mean_size": 22.7}}}, {"quantity": "the polar phase's d33 with its plane clamped, in pm/V", "methods_and_checks": ["DFT, for one domain at 0 K, from structures that the learned potential PET-MAD proposed. Each functional has its own relaxations. Signs are for an axis along the polarisation, as counted from the fluorite structure. This quantity wasn't checked against measurements in HfO2 or ZrO2."], "agreement": {"margin": 0.05, "all methods": {"on_each_pair's_order": {"agree": 5, "disagree": 0}}, "r²SCAN against r²SCAN+rVV10": {"on_each_pair's_order": {"agree": 3, "disagree": 0}, "mean_difference": -1.55, "mean_absolute_difference_as_percent_of_the_mean_size": 21.4}, "PBEsol against r²SCAN+rVV10": {"on_each_pair's_order": {"agree": 3, "disagree": 0}, "mean_difference": 0.243, "mean_absolute_difference_as_percent_of_the_mean_size": 8.0}, "LDA against r²SCAN+rVV10": {"on_each_pair's_order": {"agree": 3, "disagree": 0}, "mean_difference": 1.11, "mean_absolute_difference_as_percent_of_the_mean_size": 38.3}}}, {"quantity": "the tetragonal phase's static permittivity normal to the film, with its fourfold axis at about 55° to the film's normal", "methods_and_checks": ["DFT, for one domain at 0 K, from structures that the learned potential PET-MAD proposed. Each functional has its own relaxations. Against measurements, the static permittivity of stress-free cells in r²SCAN+rVV10 had errors of −31 to +145% (8 values) in HfO2 and its alloys and −11 to +27% (6 values) in ZrO2 and its alloys."], "agreement": {"margin": 0.5, "all methods": {"on_each_pair's_order": {"agree": 18, "disagree": 2, "too_close_to_tell": 1}}, "PBEsol against r²SCAN+rVV10": {"on_each_pair's_order": {"agree": 20, "disagree": 1}, "mean_difference": 78.6, "mean_absolute_difference_as_percent_of_the_mean_size": 160.3}, "LDA against r²SCAN+rVV10": {"on_each_pair's_order": {"agree": 20, "disagree": 1}, "mean_difference": -15.5, "mean_absolute_difference_as_percent_of_the_mean_size": 33.8}, "r²SCAN against r²SCAN+rVV10": {"on_each_pair's_order": {"agree": 14, "disagree": 0, "too_close_to_tell": 1}, "mean_difference": 9.33, "mean_absolute_difference_as_percent_of_the_mean_size": 26.5}}}, {"quantity": "the monoclinic phase's static permittivity normal to the film, with its long axis (when stress-free) at about 55° to the film's normal, its twofold axis at about 55° to the film's normal and the normal within its acute angle"}, {"quantity": "the monoclinic phase's static permittivity normal to the film, with its long axis (when stress-free) at about 55° to the film's normal, its twofold axis at about 55° to the film's normal and the normal within its obtuse angle"}]}